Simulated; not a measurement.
{"formula": "AgGaS2", "space_group": "I-42d", "property": "the gap in a hybrid whose exact exchange follows the crystal's screening at every distance", "method": {"name": "a range-separated dielectric-dependent hybrid, starting from the crystal as relaxed in r²SCAN", "program": "dft", "run_in": "DD-RSH-CAM with spin–orbit coupling", "in_general": "DD-RSH-CAM (Chen et al., 2018, Phys. Rev. Materials 2, 073803) has full exact exchange at short range, and at long range a share 1/ε∞, by r²SCAN. Elements beyond Ni bring spin–orbit coupling, except beside some lanthanides. Zero-point motion is omitted. On 37 semiconductors without O or Cu, at measured cells, its mean error was 0.16 eV, and plain HSE06's 0.22. Many oxides' gaps are 0.5 to 1 eV too wide. The DFT code gives the permittivity, the screening and the levels. Our own scripts fit the range, and find the band edges, taking levels between the k-mesh's points from a like hybrid of shorter range."}, "notes": ["The DFT code calculated the crystal as relaxed in r²SCAN, with no atom moved, and made its orbitals self-consistent in the dielectric-dependent hybrid DD-RSH-CAM. Here its share of exact exchange falls from 100% at short range to 16.0% at long range, and the rest is PBE's. The share is half way down when two electrons are 0.38 Å apart."], "values": {"band_gap_by_DD-RSH-CAM_in_eV": 2.79, "excess_of_the_least_direct_gap_over_the_band_gap_by_DD-RSH-CAM_in_eV": 0, "electronic_permittivity_by_r²SCAN": 6.25, "inverse_range_of_the_screening_in_Å⁻¹": 1.27}, "structure": {"cell": {"a": 5.758, "c": 10.384}, "sites": [["Ag", "4a", 0, 0, 0], ["Ga", "4b", 0, 0, 0.5], ["S", "8d", 0.2894, 0.25, 0.125]], "relaxed_in": "r²SCAN", "starting_structure": "a measured one from the Crystallography Open Database"}, "notes_on_the_results": {"notes": ["The share at long range is the inverse of the electronic permittivity, which by perturbation theory in r²SCAN is 6.25, the mean of the principal values 6.04, 6.35 and 6.35.", "The inverse range, μ = 1.27 Å⁻¹, is fitted to the screening, as calculated at 738 wavevectors in the random-phase approximation on r²SCAN's bands.", "Band gap in DD-RSH-CAM, with spin–orbit coupling: 2.79 eV, direct, at Γ. Without the coupling the band gap is 2.80 eV."]}, "run_times": {"this_calculation": ["r²SCAN DFPT permittivity and Born charges with their ground state (8 atoms, 5×5×5 k-mesh, 6×6×6 k-mesh for the field's response in a reduced basis): 4.8 min on 16 vCPUs (Intel Xeon).", "RPA@r²SCAN dielectric matrix at one q-point with its ground state (8 atoms, 4 k-points, 718 empty bands, 150 eV screening cutoff): 23 s on 16 vCPUs (Intel Xeon).", "DD-RSH-CAM single point (8 atoms, 75 k-points): 24 s on 16 vCPUs (Intel Xeon).", "DD-RSH-CAM's screened stand-in single point with band energies (8 atoms, 75 k-points, bands at 3 k-points): 88 s on 16 vCPUs (AMD EPYC).", "r²SCAN+SOC single point with band energies (8 atoms, 32 k-points, with a search for the band edges over many further k-points): 1.9 min on 16 vCPUs (Intel Xeon).", "DD-RSH-CAM+SOC single point (8 atoms, 75 k-points): 2.2 min on 16 vCPUs (Intel Xeon).", "DD-RSH-CAM's screened stand-in+SOC single point with band energies (8 atoms, 75 k-points, bands at 1 k-point): 8.8 min on 16 vCPUs (Intel Xeon).", "Together these used 5.3 vCPU-hours."]}}